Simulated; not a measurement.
{"formula": "TiCrB", "space_group": "C2/m", "property": "Bader charges", "method": {"name": "r²SCAN, with Bader's analysis of the density", "program": "our DFT code", "known_error": "In our tests on over 100 crystals, our DFT code's and VASP's mean charges of an element differed by 0.01 e in the median, and by about 0.3 e at most, in perchlorates, where our DFT code's match a calculation with all the electrons."}, "notes": ["A Bader charge is not an oxidation state: in a salt it's usually smaller, and in an alloy it also counts how the atoms share the space.", "Our own script averages the atoms' charges, and gives any maximum of the density on a bond between two like atoms of a non-metal or metalloid to those atoms.", "Electrons between the atoms, as in an electride, count as an atom's unless the density has a maximum there.", "The remaining notes are on the crystal's structure and ground state.", "r²SCAN puts the magnetic metals Cr, Fe and Co too low in energy beside many of their compounds, so one that has been made can seem unstable, most of all where that element is among its competing phases."], "values": {"mean_charges_e": {"Ti": 1.36, "Cr": -0.03, "B": -1.33}, "mean_basin_volumes_Å3": {"Ti": 9.4, "Cr": 12.5, "B": 10.7}}, "structure": {"cell": {"a": 8.612, "b": 3.079, "c": 5.964, "beta": 124.3}, "sites": [["Ti", "4i", 0.0844, 0, 0.3298], ["Cr", "4i", 0.3072, 0, 0.9184], ["B", "4i", 0.3819, 0, 0.3493]], "relaxed_in": "r²SCAN", "starting_structure": "a calculated one from the Alexandria database"}, "ground_state": {"method": "r²SCAN", "program": "our DFT code", "energy_above_hull_meV_per_atom": 107, "magnetic_order": "none"}, "run_times": {"this_property": ["Our DFT code, r²SCAN single point with Bader charges (6 atoms, 1,536 k-points): 55 s on 4 vCPUs (Intel Xeon)."]}}